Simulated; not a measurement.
{"material": "amorphous B₀.₆Ba₀.₄O₁.₃ on GaN", "family": "amorphous insulators on GaN and silicon carbide", "design": {"channel": "GaN", "host": "B", "guest": "Ba", "share": 0.4, "nitrogen": 0}, "what": "one cell of amorphous B₀.₆Ba₀.₄O₁.₃", "formula": "Ba20B30O65", "method": "Quenched from the melt with the learned potential PET-MAD, which also gave the vibrations, and relaxed with its cell in r²SCAN (our DFT code). The gap with vibrations is from one snapshot, so its difference from the gap at rest is noisy. A gap is at Γ. It passes over one filled level for every 20 anions, and up to as many empty ones that are spread over fewer than ten atoms. The optical permittivity is from r²SCAN in VASP.", "check_against_measurements": {"summary": "Barriers for holes were compared with 18 photoemission values from three groups, mostly of simple oxides on GaN. A change of insulator within one group's values was 0.63 eV off, against 1.03 eV for predicting no change, but among the metal oxides alone it was hardly better than predicting no change. Barriers for electrons failed the same check (1.6 eV off, no better than no change), and oxynitrides, the interface's own dipole and the other properties are unchecked.", "properties": {"barrier for holes": {"bar": "missed, with an error in a change of 0.63 eV, where 0.5 was allowed and predicting no change gives 1.03", "least_change_taken_as_resolved": "0.65 eV"}}, "failed": {"barrier for electrons": "an error in a change of 1.63 eV, against a bar of 0.50 and 1.60 for predicting no change"}}, "known_limit": "Against 12 measured cases on GaN and SiC, ten of this method's conduction edges were within about 0.8 eV, as often high as low. MgO's was about 3 eV too low, and that of an oxide of Al and Ti 1.5 eV too high. So a change in the barrier for electrons between insulators was no better than predicting none.", "caveats": ["By our own rule, a cell is partly crystallised if its cations' strongest Bragg peak is over half a perfect crystal's. Glassy ones have 0.15 to 0.4 of it, and some lie between.", "The hybrid's gaps of these glasses can miss those of real films by about 2 eV either way. Silica's is 9.9 eV against a measured 8.9 (Afanas'ev and Stesmans, 2000), and MgO's barriers on GaN are 2.3 eV for holes and 0.1 for electrons, against a measured 1.2 and 2.8 (Supardan and colleagues, 2019)."], "quench_ps": 13.8, "partly_crystallised": false, "density_g_cm3": 3.542, "optical_permittivity_zz": 2.534, "gap_ev": {"r2scan": 3.921, "hse06": 5.005, "dielectric_dependent_pbe0": 7.078, "dielectric_dependent_pbe0_with_vibrations": 6.77}, "cations": {"B": {"anions_around": 2.633, "median_bond_angstrom": 1.35}, "Ba": {"anions_around": 7.3, "median_bond_angstrom": 2.778}}, "largest_force_left_ev_angstrom": 0.463, "structure_from_learned_potential": {"lattice_angstrom": [[13.08, 0.0, 0.0], [0.0, 13.08, 0.0], [0.0, 0.0, 13.08]], "sites_fractional": [["O", 0.7382, 0.0448, 0.3717], ["O", 0.8492, 0.5586, 0.234], ["Ba", 0.6715, 0.3855, 0.8498], ["O", 0.6569, 0.4233, 0.634], ["B", 0.6023, 0.8346, 0.8312], ["B", 0.2695, 0.9056, 0.9044], ["B", 0.4786, 0.0751, 0.7083], ["B", 0.2282, 0.3164, 0.1474], ["O", 0.8211, 0.2362, 0.7938], ["Ba", 0.8862, 0.9025, 0.4193], ["O", 0.0173, 0.7828, 0.5285], ["B", 0.5198, 0.7696, 0.5263], ["Ba", 0.3322, 0.552, 0.1864], ["O", 0.5937, 0.6212, 0.2294], ["B", 0.1093, 0.8175, 0.5699], ["Ba", 0.3191, 0.2492, 0.6591], ["B", 0.5788, 0.3435, 0.636], ["O", 0.1113, 0.543, 0.4295], ["O", 0.5211, 0.3118, 0.7088], ["B", 0.1023, 0.0105, 0.5456], ["O", 0.756, 0.8, 0.2839], ["B", 0.6853, 0.8465, 0.2287], ["O", 0.3972, 0.4159, 0.3393], ["B", 0.5737, 0.4402, 0.0866], ["O", 0.1742, 0.9208, 0.2659], ["O", 0.4352, 0.0901, 0.6145], ["B", 0.8793, 0.3194, 0.0195], ["Ba", 0.1213, 0.7399, 0.8381], ["O", 0.0357, 0.6234, 0.0034], ["O", 0.8501, 0.725, 0.5096], ["O", 0.5726, 0.6723, 0.9642], ["O", 0.2056, 0.9204, 0.8253], ["O", 0.2553, 0.6549, 0.3664], ["B", 0.1822, 0.601, 0.3989], ["O", 0.8164, 0.861, 0.7314], ["O", 0.7242, 0.6029, 0.8653], ["O", 0.9508, 0.307, 0.5237], ["O", 0.5788, 0.0615, 0.7233], ["O", 0.1463, 0.9101, 0.5239], ["B", 0.0852, 0.9549, 0.2593], ["Ba", 0.9927, 0.4533, 0.255], ["B", 0.6965, 0.2492, 0.0671], ["Ba", 0.8424, 0.1213, 0.2051], ["Ba", 0.2971, 0.9305, 0.6563], ["O", 0.8236, 0.0094, 0.0256], ["O", 0.9841, 0.3231, 0.7768], ["O", 0.4345, 0.0049, 0.2246], ["O", 0.6517, 0.4715, 0.0403], ["B", 0.3174, 0.5395, 0.9353], ["O", 0.6698, 0.2346, 0.1658], ["Ba", 0.4594, 0.1858, 0.1053], ["B", 0.2267, 0.4957, 0.7782], ["Ba", 0.3425, 0.846, 0.3353], ["O", 0.8044, 0.2484, 0.0467], ["O", 0.5427, 0.5529, 0.8541], ["O", 0.2525, 0.5015, 0.0025], ["O", 0.4429, 0.7283, 0.2072], ["O", 0.5891, 0.7768, 0.7557], ["B", 0.664, 0.9984, 0.3189], ["B", 0.0816, 0.623, 0.0884], ["O", 0.1241, 0.613, 0.174], ["Ba", 0.4567, 0.8702, 0.0519], ["O", 0.3364, 0.9888, 0.9367], ["B", 0.346, 0.3784, 0.4122], ["O", 0.6072, 0.7972, 0.1754], ["O", 0.282, 0.8174, 0.956], ["O", 0.0056, 0.0282, 0.5147], ["O", 0.7116, 0.4315, 0.4498], ["Ba", 0.5865, 0.3358, 0.3117], ["O", 0.314, 0.5332, 0.8309], ["O", 0.441, 0.8253, 0.5203], ["O", 0.4032, 0.5953, 0.9764], ["B", 0.5459, 0.7084, 0.2081], ["B", 0.9233, 0.2867, 0.4335], ["O", 0.4962, 0.4057, 0.133], ["O", 0.5946, 0.3096, 0.5316], ["B", 0.8045, 0.9375, 0.6754], ["O", 0.188, 0.3865, 0.1999], ["O", 0.7954, 0.0165, 0.6201], ["O", 0.2993, 0.3399, 0.4864], ["Ba", 0.6858, 0.0843, 0.8826], ["B", 0.8946, 0.3017, 0.8248], ["B", 0.4133, 0.0458, 0.8919], ["Ba", 0.0555, 0.4775, 0.6239], ["B", 0.6667, 0.3951, 0.5295], ["B", 0.4941, 0.6063, 0.9326], ["B", 0.6286, 0.6142, 0.888], ["O", 0.9549, 0.3452, 0.0817], ["O", 0.1582, 0.0764, 0.6039], ["O", 0.5634, 0.9907, 0.3561], ["Ba", 0.9662, 0.1528, 0.6592], ["B", 0.84, 0.9139, 0.0295], ["O", 0.9521, 0.6429, 0.6364], ["O", 0.6304, 0.2509, 0.9879], ["B", 0.4942, 0.0537, 0.2929], ["O", 0.5986, 0.7146, 0.5264], ["O", 0.1369, 0.5478, 0.7911], ["O", 0.5031, 0.1557, 0.3083], ["O", 0.9936, 0.9864, 0.2553], ["O", 0.8568, 0.8201, 0.034], ["B", 0.9406, 0.7116, 0.5607], ["Ba", 0.77, 0.6454, 0.092], ["O", 0.4923, 0.0748, 0.9493], ["O", 0.876, 0.36, 0.9187], ["O", 0.2689, 0.2491, 0.0925], ["Ba", 0.7382, 0.6209, 0.3722], ["O", 0.6835, 0.9557, 0.2224], ["O", 0.6126, 0.8914, 0.9084], ["Ba", 0.7438, 0.6753, 0.6738], ["Ba", 0.0823, 0.4176, 0.9403], ["Ba", 0.6124, 0.0952, 0.5293], ["O", 0.4028, 0.0694, 0.7874], ["O", 0.1615, 0.7745, 0.6446], ["O", 0.8996, 0.2711, 0.3417], ["O", 0.2296, 0.4091, 0.7227]]}, "structure_after_r2scan": {"lattice_angstrom": [[11.834, -0.084, 0.636], [-0.084, 12.33, 0.07], [0.636, 0.07, 13.242]], "sites_fractional": [["O", 0.7421, 0.0435, 0.3712], ["O", 0.7759, 0.4924, 0.2599], ["Ba", 0.6414, 0.3177, 0.8415], ["O", 0.732, 0.4383, 0.6381], ["B", 0.5423, 0.8262, 0.7864], ["B", 0.1744, 0.9503, 0.8635], ["B", 0.4836, 0.0955, 0.7487], ["B", 0.2034, 0.3409, 0.1469], ["O", 0.8239, 0.206, 0.8037], ["Ba", 0.9203, 0.9235, 0.4102], ["O", 0.0464, 0.7807, 0.5006], ["B", 0.5015, 0.6982, 0.5223], ["Ba", 0.3477, 0.5756, 0.1861], ["O", 0.5691, 0.6309, 0.2185], ["B", 0.1383, 0.8207, 0.5478], ["Ba", 0.346, 0.2518, 0.6031], ["B", 0.6382, 0.3786, 0.604], ["O", 0.0863, 0.5686, 0.4003], ["O", 0.5542, 0.3286, 0.6548], ["B", 0.1586, 0.0153, 0.5261], ["O", 0.7953, 0.8228, 0.2696], ["B", 0.6998, 0.8502, 0.232], ["O", 0.373, 0.4544, 0.357], ["B", 0.5514, 0.4072, 0.0779], ["O", 0.2496, 0.9652, 0.1843], ["O", 0.4743, 0.0809, 0.6487], ["B", 0.8598, 0.2857, 0.0216], ["Ba", 0.0404, 0.7429, 0.8064], ["O", 0.0143, 0.5609, 0.0924], ["O", 0.853, 0.7376, 0.5058], ["O", 0.6212, 0.6609, 0.9711], ["O", 0.0783, 0.9737, 0.8235], ["O", 0.2414, 0.7023, 0.3405], ["B", 0.1609, 0.6398, 0.3742], ["O", 0.786, 0.8614, 0.7707], ["O", 0.7947, 0.6035, 0.8638], ["O", 0.8936, 0.2265, 0.5467], ["O", 0.5818, 0.1208, 0.7868], ["O", 0.2018, 0.9074, 0.4944], ["B", 0.1445, 0.9793, 0.2049], ["Ba", 0.9663, 0.4291, 0.2866], ["B", 0.6616, 0.2136, 0.0834], ["Ba", 0.8589, 0.1166, 0.1958], ["Ba", 0.3376, 0.9066, 0.6612], ["O", 0.8329, 0.9641, 0.0505], ["O", 0.0001, 0.308, 0.7758], ["O", 0.4001, 0.1015, 0.3247], ["O", 0.639, 0.4364, 0.0222], ["B", 0.331, 0.5456, 0.9266], ["O", 0.6476, 0.2165, 0.1852], ["Ba", 0.3972, 0.1591, 0.1398], ["B", 0.2399, 0.5003, 0.769], ["Ba", 0.3767, 0.8845, 0.3379], ["O", 0.7745, 0.2049, 0.0328], ["O", 0.592, 0.5667, 0.8397], ["O", 0.2624, 0.5051, 0.0024], ["O", 0.4512, 0.7752, 0.1675], ["O", 0.5563, 0.803, 0.694], ["B", 0.6416, 0.0003, 0.3552], ["B", 0.0914, 0.632, 0.0988], ["O", 0.1675, 0.7006, 0.1117], ["Ba", 0.3306, 0.8356, 0.0176], ["O", 0.2292, 0.0242, 0.9282], ["B", 0.2914, 0.4122, 0.4131], ["O", 0.6564, 0.7949, 0.1529], ["O", 0.2299, 0.8532, 0.8495], ["O", 0.0543, 0.0399, 0.5042], ["O", 0.8679, 0.4722, 0.4842], ["Ba", 0.5914, 0.3739, 0.311], ["O", 0.333, 0.532, 0.8248], ["O", 0.4347, 0.7726, 0.5047], ["O", 0.4226, 0.6158, 0.9581], ["B", 0.5535, 0.7313, 0.1799], ["B", 0.9229, 0.2205, 0.4531], ["O", 0.4646, 0.3866, 0.1388], ["O", 0.6823, 0.3721, 0.4989], ["B", 0.7965, 0.9202, 0.692], ["O", 0.187, 0.4107, 0.2148], ["O", 0.8121, 0.9812, 0.6149], ["O", 0.2168, 0.3683, 0.4753], ["Ba", 0.6572, 0.019, 0.9315], ["B", 0.9005, 0.2796, 0.8293], ["B", 0.3444, 0.051, 0.9083], ["Ba", 0.058, 0.4653, 0.621], ["B", 0.778, 0.4301, 0.5323], ["B", 0.5325, 0.6158, 0.9237], ["B", 0.6877, 0.6087, 0.89], ["O", 0.9267, 0.3068, 0.0938], ["O", 0.2213, 0.0728, 0.5871], ["O", 0.5428, 0.0262, 0.4167], ["Ba", 0.0029, 0.1074, 0.6931], ["B", 0.8786, 0.8735, 0.0312], ["O", 0.9568, 0.6601, 0.6341], ["O", 0.5799, 0.2055, 0.0193], ["B", 0.4758, 0.1218, 0.3907], ["O", 0.5746, 0.6259, 0.5314], ["O", 0.137, 0.5476, 0.7954], ["O", 0.5, 0.2144, 0.4379], ["O", 0.0404, 0.9928, 0.228], ["O", 0.9199, 0.7824, 0.0092], ["B", 0.9515, 0.7202, 0.549], ["Ba", 0.7834, 0.6029, 0.0947], ["O", 0.4163, 0.0373, 0.9792], ["O", 0.8768, 0.3365, 0.9257], ["O", 0.2162, 0.2674, 0.0818], ["Ba", 0.7349, 0.6433, 0.3723], ["O", 0.6234, 0.9274, 0.2779], ["O", 0.5239, 0.8508, 0.8782], ["Ba", 0.7338, 0.6579, 0.6704], ["Ba", 0.0931, 0.3928, 0.9421], ["Ba", 0.6626, 0.1352, 0.5571], ["O", 0.3767, 0.0837, 0.8082], ["O", 0.1634, 0.7884, 0.6374], ["O", 0.9407, 0.2215, 0.3574], ["O", 0.254, 0.4207, 0.7005]]}, "run_times": ["r²SCAN and HSE06 on the channel's crystal in our DFT code (4 atoms): 11 s on 16 vCPUs (Intel Xeon).", "melt, quench and vibrations of the glass with PET-MAD, 6 runs (115 atoms): 2,493 to 4,988 s each on 4 vCPUs (AMD EPYC).", "r²SCAN relaxation of the glass in our DFT code, 6 runs (115 atoms): 607 to 1,363 s each on 16 vCPUs (Intel Xeon).", "levels of the glass in our DFT code, once with HSE06 and twice with dielectric-dependent PBE0, 6 runs (115 atoms): 420 to 1,497 s each on 16 vCPUs (Intel Xeon).", "melt and quench of the insulator on the channel with PET-MAD, 10 runs (292 atoms): 1,234 to 1,642 s each on 16 vCPUs (AMD EPYC).", "r²SCAN relaxation of the stack in our DFT code, 10 runs (382 atoms): 577 to 1,642 s each on 16 vCPUs (Intel Xeon)."]}